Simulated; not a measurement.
{"series": "on hydroxylated anatase TiO₂(001), with 4.7 terminal OH per nm²: first TiL₄ binds at O–H and loses L as HL; then the grafted group loses L as HL to another O–H; and in this step H₂O replaces the grafted group's L with OH, releasing HL", "what_changes": "the ligand L", "about": "These values are gathered from the members' own records, and the series may have further members that aren't given here. A pair of members is compared in the methods that have both. The methods disagree on it if two put it in opposite orders, each by more than any stated margin, and it's otherwise too close to tell if one is within that margin. Signs are counted likewise. A percentage is null where the mean size is within the margin. Agreement between methods doesn't show that they're right.", "quantities": [{"quantity": "the barrier from the lowest earlier minimum on the surface to the saddle, in eV"}, {"quantity": "the largest rise on the whole way from the reactants to the products, any desorption included, in eV", "methods_and_checks": ["Plane-wave PAW DFT on slabs in the DFT code, with no zero-point terms. A learned potential proposed the structures, r²SCAN+rVV10 converged them, and any other method is a single point on those. This sort of step missed our check against measurements. Against 4 measured apparent activation energies, of silanes with silica's OH and of water with Al–CH₃, with zero-point terms added, r²SCAN+rVV10 was off by 0.27 eV on average (31% of their mean size), and too low in 2. On the same structures the error was 0.26 eV (30%) in HSE06-D3(BJ), 0.28 eV (33%) in rev-vdW-DF2, 0.48 eV (56%) in RPBE. Of 5 differences over 0.3 eV between those cases, r²SCAN+rVV10 had the right sign in 3, and was off by 0.45 eV (55%) on average. One reference was measured in supercritical CO₂, and one is our slope through two measured rates. No barrier of a metal precursor, or on a nitride, was checked. As a rough test of energies, one molecule's ligand exchanges in r²SCAN+rVV10 released this share of a whole cycle's measured heat, which includes the film's condensation: 72% for Al₂O₃. RPBE has no dispersion term, so can put a state that dispersion binds, as it does a large adsorbed molecule, far too high. The methods' agreement is therefore also counted without it."], "members": [{"member": "Cl", "r²SCAN+rVV10": 0.96, "HSE06-D3(BJ)": 0.92, "rev-vdW-DF2": 0.84, "RPBE": 0.41, "ωB97M-V": 0.81}, {"member": "NMe₂", "note": "Its own record lists a doubt. A ligand on its prepared surface had taken a further hydrogen.", "r²SCAN+rVV10": 0.98, "HSE06-D3(BJ)": 0.93, "rev-vdW-DF2": 0.84, "RPBE": 0.84, "ωB97M-V": 0.99}, {"member": "OiPr", "r²SCAN+rVV10": 1.01, "HSE06-D3(BJ)": 0.9, "rev-vdW-DF2": 0.9, "RPBE": 0.63, "ωB97M-V": 0.86}], "agreement": {"margin": 0.03, "all methods but RPBE": {"on_each_member's_sign": {"agree": 3, "disagree": 0}, "on_each_pair's_order": {"agree": 0, "disagree": 1, "too_close_to_tell": 2}}, "all methods": {"on_each_member's_sign": {"agree": 3, "disagree": 0}, "on_each_pair's_order": {"agree": 0, "disagree": 1, "too_close_to_tell": 2}}, "HSE06-D3(BJ) against r²SCAN+rVV10": {"on_each_member's_sign": {"agree": 3, "disagree": 0}, "on_each_pair's_order": {"agree": 0, "disagree": 0, "too_close_to_tell": 3}, "mean_difference": -0.0667, "mean_absolute_difference_as_percent_of_the_mean_size": 6.8, "mean_absolute_difference_in_changes_between_members_as_percent_of_their_mean_size": 140.0}, "rev-vdW-DF2 against r²SCAN+rVV10": {"on_each_member's_sign": {"agree": 3, "disagree": 0}, "on_each_pair's_order": {"agree": 1, "disagree": 0, "too_close_to_tell": 2}, "mean_difference": -0.123, "mean_absolute_difference_as_percent_of_the_mean_size": 12.5, "mean_absolute_difference_in_changes_between_members_as_percent_of_their_mean_size": 60.0}, "ωB97M-V against r²SCAN+rVV10": {"on_each_member's_sign": {"agree": 3, "disagree": 0}, "on_each_pair's_order": {"agree": 1, "disagree": 0, "too_close_to_tell": 2}, "mean_difference": -0.0967, "mean_absolute_difference_as_percent_of_the_mean_size": 10.5, "mean_absolute_difference_in_changes_between_members_as_percent_of_their_mean_size": 320.0}, "RPBE against r²SCAN+rVV10": {"on_each_member's_sign": {"agree": 3, "disagree": 0}, "on_each_pair's_order": {"agree": 1, "disagree": 0, "too_close_to_tell": 2}, "mean_difference": -0.357, "mean_absolute_difference_as_percent_of_the_mean_size": 36.3, "mean_absolute_difference_in_changes_between_members_as_percent_of_their_mean_size": 820.0}}}, {"quantity": "the saddle's energy from the gas, in eV"}, {"quantity": "the adsorption energy, in eV", "methods_and_checks": ["Plane-wave PAW DFT on slabs in the DFT code, with no zero-point terms. A learned potential proposed the structures, r²SCAN+rVV10 converged them, and any other method is a single point on those. This sort of step missed our check against measurements. Against 4 measured apparent activation energies, of silanes with silica's OH and of water with Al–CH₃, with zero-point terms added, r²SCAN+rVV10 was off by 0.27 eV on average (31% of their mean size), and too low in 2. On the same structures the error was 0.26 eV (30%) in HSE06-D3(BJ), 0.28 eV (33%) in rev-vdW-DF2, 0.48 eV (56%) in RPBE. Of 5 differences over 0.3 eV between those cases, r²SCAN+rVV10 had the right sign in 3, and was off by 0.45 eV (55%) on average. One reference was measured in supercritical CO₂, and one is our slope through two measured rates. No barrier of a metal precursor, or on a nitride, was checked. As a rough test of energies, one molecule's ligand exchanges in r²SCAN+rVV10 released this share of a whole cycle's measured heat, which includes the film's condensation: 72% for Al₂O₃. RPBE has no dispersion term, so can put a state that dispersion binds, as it does a large adsorbed molecule, far too high. The methods' agreement is therefore also counted without it."], "members": [{"member": "Cl", "r²SCAN+rVV10": -0.77, "HSE06-D3(BJ)": -0.66, "rev-vdW-DF2": -0.65, "RPBE": -0.17, "ωB97M-V": -0.63}, {"member": "NMe₂", "note": "Its own record lists a doubt. A ligand on its prepared surface had taken a further hydrogen. In its adsorbed state a bond of the surface's own has already changed.", "r²SCAN+rVV10": -1.03, "HSE06-D3(BJ)": -0.89, "rev-vdW-DF2": -0.88, "RPBE": -0.29, "ωB97M-V": -0.91}, {"member": "OiPr", "r²SCAN+rVV10": -0.71, "HSE06-D3(BJ)": -0.57, "rev-vdW-DF2": -0.58, "RPBE": -0.06, "ωB97M-V": -0.59}], "agreement": {"margin": 0.03, "all methods but RPBE": {"on_each_member's_sign": {"agree": 3, "disagree": 0}, "on_each_pair's_order": {"agree": 3, "disagree": 0}}, "all methods": {"on_each_member's_sign": {"agree": 3, "disagree": 0}, "on_each_pair's_order": {"agree": 3, "disagree": 0}}, "HSE06-D3(BJ) against r²SCAN+rVV10": {"on_each_member's_sign": {"agree": 3, "disagree": 0}, "on_each_pair's_order": {"agree": 3, "disagree": 0}, "mean_difference": 0.13, "mean_absolute_difference_as_percent_of_the_mean_size": 15.5, "mean_absolute_difference_in_changes_between_members_as_percent_of_their_mean_size": 9.4}, "rev-vdW-DF2 against r²SCAN+rVV10": {"on_each_member's_sign": {"agree": 3, "disagree": 0}, "on_each_pair's_order": {"agree": 3, "disagree": 0}, "mean_difference": 0.133, "mean_absolute_difference_as_percent_of_the_mean_size": 15.9, "mean_absolute_difference_in_changes_between_members_as_percent_of_their_mean_size": 9.4}, "ωB97M-V against r²SCAN+rVV10": {"on_each_member's_sign": {"agree": 3, "disagree": 0}, "on_each_pair's_order": {"agree": 3, "disagree": 0}, "mean_difference": 0.127, "mean_absolute_difference_as_percent_of_the_mean_size": 15.1, "mean_absolute_difference_in_changes_between_members_as_percent_of_their_mean_size": 6.3}, "RPBE against r²SCAN+rVV10": {"on_each_member's_sign": {"agree": 3, "disagree": 0}, "on_each_pair's_order": {"agree": 3, "disagree": 0}, "mean_difference": 0.663, "mean_absolute_difference_as_percent_of_the_mean_size": 79.3, "mean_absolute_difference_in_changes_between_members_as_percent_of_their_mean_size": 43.7}}}, {"quantity": "the reaction energy, in eV", "methods_and_checks": ["Plane-wave PAW DFT on slabs in the DFT code, with no zero-point terms. A learned potential proposed the structures, r²SCAN+rVV10 converged them, and any other method is a single point on those. This sort of step missed our check against measurements. Against 4 measured apparent activation energies, of silanes with silica's OH and of water with Al–CH₃, with zero-point terms added, r²SCAN+rVV10 was off by 0.27 eV on average (31% of their mean size), and too low in 2. On the same structures the error was 0.26 eV (30%) in HSE06-D3(BJ), 0.28 eV (33%) in rev-vdW-DF2, 0.48 eV (56%) in RPBE. Of 5 differences over 0.3 eV between those cases, r²SCAN+rVV10 had the right sign in 3, and was off by 0.45 eV (55%) on average. One reference was measured in supercritical CO₂, and one is our slope through two measured rates. No barrier of a metal precursor, or on a nitride, was checked. As a rough test of energies, one molecule's ligand exchanges in r²SCAN+rVV10 released this share of a whole cycle's measured heat, which includes the film's condensation: 72% for Al₂O₃. RPBE has no dispersion term, so can put a state that dispersion binds, as it does a large adsorbed molecule, far too high. The methods' agreement is therefore also counted without it."], "members": [{"member": "Cl", "r²SCAN+rVV10": 0.19, "HSE06-D3(BJ)": 0.26, "rev-vdW-DF2": 0.19, "RPBE": 0.23, "ωB97M-V": 0.18}, {"member": "NMe₂", "note": "Its own record lists a doubt. A ligand on its prepared surface had taken a further hydrogen.", "r²SCAN+rVV10": -0.26, "HSE06-D3(BJ)": -0.19, "rev-vdW-DF2": -0.23, "RPBE": -0.49, "ωB97M-V": -0.25}, {"member": "OiPr", "r²SCAN+rVV10": 0.3, "HSE06-D3(BJ)": 0.33, "rev-vdW-DF2": 0.32, "RPBE": 0.04, "ωB97M-V": 0.28}], "agreement": {"margin": 0.03, "all methods but RPBE": {"on_each_member's_sign": {"agree": 3, "disagree": 0}, "on_each_pair's_order": {"agree": 3, "disagree": 0}}, "all methods": {"on_each_member's_sign": {"agree": 3, "disagree": 0}, "on_each_pair's_order": {"agree": 2, "disagree": 1}}, "HSE06-D3(BJ) against r²SCAN+rVV10": {"on_each_member's_sign": {"agree": 3, "disagree": 0}, "on_each_pair's_order": {"agree": 3, "disagree": 0}, "mean_difference": 0.0567, "mean_absolute_difference_as_percent_of_the_mean_size": 22.7, "mean_absolute_difference_in_changes_between_members_as_percent_of_their_mean_size": 7.1}, "rev-vdW-DF2 against r²SCAN+rVV10": {"on_each_member's_sign": {"agree": 3, "disagree": 0}, "on_each_pair's_order": {"agree": 3, "disagree": 0}, "mean_difference": 0.0167, "mean_absolute_difference_as_percent_of_the_mean_size": 6.7, "mean_absolute_difference_in_changes_between_members_as_percent_of_their_mean_size": 5.4}, "ωB97M-V against r²SCAN+rVV10": {"on_each_member's_sign": {"agree": 3, "disagree": 0}, "on_each_pair's_order": {"agree": 3, "disagree": 0}, "mean_difference": -0.00667, "mean_absolute_difference_as_percent_of_the_mean_size": 5.3, "mean_absolute_difference_in_changes_between_members_as_percent_of_their_mean_size": 5.4}, "RPBE against r²SCAN+rVV10": {"on_each_member's_sign": {"agree": 3, "disagree": 0}, "on_each_pair's_order": {"agree": 2, "disagree": 1}, "mean_difference": -0.15, "mean_absolute_difference_as_percent_of_the_mean_size": 70.7, "mean_absolute_difference_in_changes_between_members_as_percent_of_their_mean_size": 53.6}}}]}